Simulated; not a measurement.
{"formula": "LaCmPo6", "space_group": "Amm2", "property": "electric field gradients and quadrupole couplings", "method": {"name": "r²SCAN+rVV10", "program": "dft", "known_error": "In our tests on 74 crystals, none a known magnet or with a U, 83 quadrupole couplings lay typically 10% from the measured ones, but small ones can be far off, and in four salts with nearly degenerate d orbitals Fe's Mössbauer splittings were mostly 1.6 to 3 times too large."}, "notes": ["The gradients are for atoms at rest. Vzz is the tensor's principal value of largest size. A coupling is the size of eQVzz/h, for the isotope's tabulated quadrupole moment Q (Stone, IAEA, INDC(NDS)-0833, 2021). A site's number counts its element's sites in the structure's order.", "Spin–orbit coupling is left out, which can move the gradients at and beside Cm and Po. In our tests it moved some heavy elements' by next to nothing, and Bi's in Bi₂Se₃ by over half.", "The gradients are those of the magnetic state, whose order, uneven filling of the orbitals or slight distortion can give a site a gradient or an asymmetry that the structure's symmetry forbids. Where it makes a site's atoms differ, the largest is given. An NQR line leaves out the hyperfine field of that order, which would split it.", "The remaining notes are on the crystal's structure and ground state.", "Nearly all the compounds of Cm and Po from which the hull is built are copies of like elements' compounds, so a missing competing phase is likelier than usual."], "caution": "Some of these results are doubtful; see the notes after them.", "structure": {"cell": {"a": 4.552, "b": 4.541, "c": 26.837}, "sites": [["La", "2a", 0, 0, 0], ["Cm", "2b", 0.5, 0, 0.3391], ["Po", "2a", 0, 0, 0.2424], ["Po", "2a", 0, 0, 0.5994], ["Po", "2a", 0, 0, 0.8728], ["Po", "2b", 0.5, 0, 0.0995], ["Po", "2b", 0.5, 0, 0.4631], ["Po", "2b", 0.5, 0, 0.7426]], "relaxed_in": "r²SCAN+rVV10", "starting_structure": "a guess, made by putting other elements into another crystal's structure, with its cell estimated from like compounds, by learned potentials and a fit to DFT's volumes"}, "values": {"sites": {"La": {"Vzz_1e21_V_per_m2": 0.32, "asymmetry": 0.29, "Vzz_axis": "along c (towards a neighbouring Po)", "isotope": "139La", "quadrupole_coupling_size_MHz": 1.58, "highest_NQR_line_MHz": 0.337}, "Cm": {"Vzz_1e21_V_per_m2": null}, "Po1": {"Vzz_1e21_V_per_m2": -129, "asymmetry": 0.09}, "Po2": {"Vzz_1e21_V_per_m2": -129, "asymmetry": 0.11}, "Po3": {"Vzz_1e21_V_per_m2": -12.4, "asymmetry": 0.02}, "Po4": {"Vzz_1e21_V_per_m2": -128, "asymmetry": 0.1}, "Po5": {"Vzz_1e21_V_per_m2": null}, "Po6": {"Vzz_1e21_V_per_m2": -130, "asymmetry": 0.11}}}, "ground_state": {"method": "r²SCAN+rVV10", "program": "dft", "energy_above_hull_meV_per_atom": 2, "magnetic_order": "antiferromagnetic", "kind_of_order_is_decided_in_this_method": false}, "notes_on_the_results": {"notes": ["In 10²¹ V/m², Vzz comes out as −2.94 (asymmetry 0.23) at Cm. That isn't given as a value, since the f shell may be partly filled, and this calculation can't be relied on for which of its orbitals are filled.", "In 10²¹ V/m², Vzz comes out as −1.63 (asymmetry 0.05) at Po5. That isn't given as a value, since it changes much with the k-points.", "At La, a coarser mesh of k-points changes the gradient by 23%.", "At Po1, Po2, Po3, Po4 and Po6, a coarser mesh of k-points may change the gradient by up to a quarter, or by 0.04 × 10²¹ V/m² where it is small.", "We haven't compared a gradient at Po1, Po2, Po3, Po4 and Po6 with measurement, so the known error doesn't cover it.", "The remaining notes are on the crystal's structure and ground state.", "The magnetic order is undecided, since the lowest states are too close to rank with confidence.", "r²SCAN+rVV10 can choose the wrong magnetic order in a metal."]}, "run_times": {"this_property": ["r²SCAN+rVV10 single point with electric field gradients, 2 runs (16 atoms, spin-polarised): 11 min (168 k-points) and 12 min (336 k-points) on 16 vCPUs."]}}